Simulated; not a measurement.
{"formula": "AcOF", "space_group": "R-3m", "property": "refractive index and optical absorption", "method": {"name": "r²SCAN by independent particles, moved to HSE06's gap, without excitons, local fields, phonons or spin–orbit coupling", "program": "dft", "known_error": "In our tests on 54 crystals with direct gaps over 1.2 eV, it missed the refractive index measured below the gap by 3% on average, while Abbe numbers were about a quarter too high, and absorption near the edge was often only half the measured."}, "notes": ["Coordinates of k are in the reciprocal axes of the conventional cell.", "The remaining notes are on the crystal's structure and ground state.", "The gap in r²SCAN is typically 20 to 30% too narrow, by our tests."], "caution": "Some of these results are doubtful; see the notes after them.", "values": {"refractive_index_at_long_wavelengths": 1.79, "electronic_permittivity": 3.19, "refractive_index_at_589_nm": 1.81, "refractive_index_at_589_nm_by_polarisation": {"across c": 1.81, "along c": 1.8}, "birefringence_at_long_wavelengths": 0.015, "birefringence_at_589_nm": 0.016, "abbe_number": 56, "onset_of_direct_absorption_at_1_per_μm_eV": 6.08, "onset_above_band_gap_eV": 0.74, "onset_of_direct_absorption_at_10_per_μm_eV": 6.87, "direct_absorption_at_589_nm_per_μm": 0, "efficiency_of_an_ideal_solar_cell_0.5_μm_thick_by_direct_absorption_percent": 0.0}, "structure": {"cell": {"a": 4.198, "c": 20.951}, "sites": [["Ac", "6c", 0, 0, 0.2423], ["O", "6c", 0, 0, 0.1229], ["F", "6c", 0, 0, 0.3707]], "relaxed_in": "r²SCAN", "starting_structure": "a calculated one from the Open Quantum Materials Database"}, "ground_state": {"method": "r²SCAN", "program": "dft", "energy_above_hull_meV_per_atom": 0, "magnetic_order": "none"}, "notes_on_the_results": {"notes": ["Every transition is moved up by 1.06 eV, which makes the least direct gap 5.87 eV, as in HSE06. The band gap in HSE06 is 5.35 eV, and without phonons nothing is absorbed between the two.", "The transition across r²SCAN's least direct gap, at a point near k = (0.34, 0.33, 0.08), is weak: its Kane energy 2|p|²/m is 0.10 eV, as a mean over polarisations (0.00 across c and 0.29 along c). The first transition at that point whose mean Kane energy is 1 eV or more lies 1.22 eV higher.", "Some polarisation reaches 1 per μm at 5.87 eV, and at 6.65 eV all of them do, a spread of 0.78 eV. By axis, it is first reached at 6.65 eV across c and 5.87 eV along c.", "Up to 13 eV, the mean ε₂, smoothed by 0.1 eV, has peaks of 2.3 at 7.1 eV, 4.8 at 10.1 eV and 4.9 at 12.7 eV.", "Spin–orbit coupling, which is left out, narrows the least direct gap by 0.06 eV, and may move the onsets by as much.", "The onsets share the error of HSE06's gap. In our tests on crystals other than halides to which it gave 4 to 6 eV, HSE06 missed 14 measured band gaps by 0.4 eV on average, nearly always too narrow, and 28 edges of absorption by as much, either way."]}, "run_times": {"this_property": ["HSE06 single point with band energies (6 atoms, 49 k-points, bands at 5 k-points): 21 s on 16 vCPUs (Intel Xeon).", "r²SCAN single point with independent-particle optics, 2 runs (6 atoms, 196 k-points): 11 s (1 k-point for the optics, 38 empty bands) and 6.7 min (46 empty bands, k·p interpolation between the k-points) on 4 vCPUs (Intel Xeon).", "Together these used 33 vCPU-minutes."]}}